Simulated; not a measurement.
{"formula": "AgTaMoO6", "space_group": "P-31c", "property": "orbital make-up of the electronic states", "method": {"name": "r²SCAN, with Löwdin's projections of the states", "program": "our DFT code", "known_error": "In our tests on 61 crystals, our DFT code and VASP agreed within 0.05 eV on a centre and 1 point on a share nine times in ten, but another choice of orbitals often changes a share by 10 to 60% of itself, and typically moves a centre by 0.1 eV, or by 0.3 for an early metal's d and 0.7 for a metal's p."}, "notes": ["Our DFT code projects the states on free atoms' orbitals, made orthogonal by Löwdin's method, and our own script averages over energy, so counts and shares are approximate.", "A shell's centre is the mean energy of the middle 80% of its filled states, over all its element's atoms, and its marks are the means around their 10% and 90% points. Its count includes its share of the bonds, so a formally empty shell has one too.", "What a shell has below the lowest energy that is counted, as in the 2s bands of N, O and F, is left out, so its count can be short.", "Energies are from the valence-band top, and states are counted down to −12 eV. A shell may have gaps between its marks, so its centre is a mean and needn't be a level. Weight in a distant band can pull a mark far out, and the centre too.", "The shares of the highest filled and the lowest empty state are means over any states that are degenerate with them. Those within 0.3 eV can differ, since a flatter band nearby can outweigh that state.", "The rest of the states lies in shells that aren't named, such as most elements' outer s, or in no orbital, as between the atoms. Most metals' empty p shells aren't projected on, so their neighbours' counts and shares take in part of that weight.", "These states are calculated without spin–orbit coupling, which would split Ta 5d.", "The remaining notes are on the crystal's structure and ground state.", "r²SCAN puts Cu's and Ag's filled d levels too high, so such a compound's gap is typically 0.8 to 1.5 eV too narrow, and can close."], "values": {"filled_shells": {"Ag 4d": {"electrons_per_atom": 9.8, "centre_eV": -1.52, "lower_mark_eV": -3.4, "upper_mark_eV": -0.5}, "Ta 5d": {"electrons_per_atom": 2.3, "centre_eV": -5.16, "lower_mark_eV": -6.6, "upper_mark_eV": -2.6}, "Mo 4d": {"electrons_per_atom": 3.3, "centre_eV": -5.66, "lower_mark_eV": -6.6, "upper_mark_eV": -2.6}, "O 2p": {"electrons_per_atom": 4.8, "centre_eV": -3.86, "lower_mark_eV": -6.3, "upper_mark_eV": -2.0}}, "shares_within_0.3_eV_of_the_valence_band_top_percent": {"Ag 4d": 58, "O 2p": 36, "Mo 4d": 2, "Ta 5d": 1, "the rest": 3}, "shares_within_0.3_eV_of_the_conduction_band_bottom_percent": {"Mo 4d": 63, "O 2p": 21, "Ta 5d": 8, "Ag 4d": 1, "the rest": 7}, "shares_of_the_highest_filled_state_percent": {"Ag 4d": 54, "O 2p": 42, "Ta 5d": 1, "Mo 4d": 1, "the rest": 2}, "shares_of_the_lowest_empty_state_percent": {"Mo 4d": 68, "O 2p": 13, "Ta 5d": 9, "the rest": 10}}, "structure": {"cell": {"a": 5.22, "c": 9.904}, "sites": [["Ag", "2b", 0, 0, 0], ["Ta", "2c", "1/3", "2/3", 0.25], ["Mo", "2d", "2/3", "1/3", 0.25], ["O", "12i", 0.0088, 0.3844, 0.6415]], "relaxed_in": "r²SCAN", "starting_structure": "a calculated one from the Alexandria database"}, "ground_state": {"method": "r²SCAN", "program": "our DFT code", "energy_above_hull_meV_per_atom": 95, "magnetic_order": "none"}, "run_times": {"this_property": ["Our DFT code, r²SCAN single point with density of states (18 atoms, 108 k-points, 864-point k-mesh for the density of states): 11 s on 16 vCPUs (AMD EPYC)."]}}